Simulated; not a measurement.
{"formula": "Bi3FeMo2O12", "space_group": "C2/c", "property": "relaxed structure and ground state", "method": {"name": "PBE+D3", "program": "dft", "in_general": "The crystal is relaxed with density functional theory in a plane-wave PAW code, using PBE+D3, with spin. That is PBE, a GGA functional, with the D3(BJ) correction for dispersion forces. DFT starts from a learned potential's guess (PET-MAD or PET-OMat) where that lies near the starting structure, and from the starting structure too where the guess goes far. A few collinear magnetic orders are tried wherever a moment survives, and the relaxation keeps the starting symmetry unless such an order lowers it. All this is at 0 K, for perfectly ordered crystals, without zero-point energy, spin–orbit coupling or a Hubbard U."}, "caution": "Some of these results are doubtful; see the notes after them.", "structure": {"cell": {"a": 16.938, "b": 11.7, "c": 5.294, "beta": 107.7}, "sites": [["Bi", "4e", 0, 0.1509, 0.25], ["Bi", "8f", 0.1518, 0.387, 0.4075], ["Fe", "4e", 0, 0.6219, 0.25], ["Mo", "8f", 0.1677, 0.1269, 0.921], ["O", "8f", 0.0499, 0.2944, 0.5298], ["O", "8f", 0.0883, 0.4562, 0.001], ["O", "8f", 0.0896, 0.0458, 0.6933], ["O", "8f", 0.116, 0.208, 0.1185], ["O", "8f", 0.2171, 0.211, 0.7371], ["O", "8f", 0.2458, 0.0408, 0.1416]], "relaxed_in": "PBE+D3", "starting_structure": "a calculated one from the Materials Project", "before_relaxation": {"space_group": "C2/c", "cell": {"a": 17.137, "b": 11.834, "c": 5.348, "beta": 107.61}, "sites": [["Bi", "4e", 0, 0.1559, 0.25], ["Bi", "8f", 0.1519, 0.3876, 0.41], ["Fe", "4e", 0, 0.6181, 0.25], ["Mo", "8f", 0.1681, 0.1284, 0.9244], ["O", "8f", 0.0498, 0.2967, 0.5293], ["O", "8f", 0.0879, 0.4585, 0.0076], ["O", "8f", 0.0904, 0.0475, 0.6969], ["O", "8f", 0.1158, 0.2095, 0.1231], ["O", "8f", 0.2167, 0.2124, 0.737], ["O", "8f", 0.247, 0.0416, 0.1417]]}}, "values": {"volume_Å3_per_atom": 13.88, "density_g_per_cm3": 7.09, "formation_energy_eV_per_atom": -1.673, "band_gap_eV": 1.36, "magnetic_order": "antiferromagnetic", "net_spin_moment_μB_per_formula_unit": 0.0, "largest_atomic_spin_moment_μB": 3.57}, "notes_on_the_results": {"notes": ["Relaxed Bi₃FeMo₂O₁₂: space group C2/c, 36 atoms in the primitive cell, 13.88 Å³ per atom, 7.09 g/cm³", "Neighbours: Bi1 has 8 O (4 at 2.23 to 2.37 and 4 at 2.68 to 2.82 Å). Bi2 has 8 O at 2.24 to 2.81 Å. Fe has 4 O (2 at 1.90 and 2 at 1.91 Å) [FeO₄ tetrahedron, angles 103 to 123°]. Mo has 4 O at 1.76 to 1.82 Å [MoO₄ tetrahedron, angles 106 to 115°]. O1 and O2 have 1 Fe at 1.90 to 1.91 Å and 2 Bi at 2.23 to 2.29 Å. O3, O5 and O6 have 1 Mo at 1.76 to 1.79 Å and 2 Bi at 2.57 to 2.82 Å. O4 has 1 Mo at 1.82 Å and 2 Bi at 2.37 and 2.56 Å. The shortest Bi–Fe distance is 3.57 Å, Bi–Bi 3.69 Å, Bi–Mo 3.77 Å, Fe–Fe 3.89 Å, Mo–Mo 3.92 Å and Fe–Mo 3.99 Å.", "Formation energy: −1.673 eV per atom, from rhombohedral Bi (space group R-3m), ferromagnetic bcc Fe (space group Im-3m), bcc Mo (space group Im-3m) and O₂ molecules.", "D3's coefficients for Fe and Mo aren't steady in this crystal. As its lengths go from 85% to 102%, their change moves D3's energy by 50 meV per atom, by the program s-dftd3. In our tests of HSE06+D3, crystals in which it moved by over 8 meV per atom typically came out 2% larger in volume than in r²SCAN+rVV10, and others 3% smaller. So this cell and its energy may be false.", "Magnetism: antiferromagnetic, with no net moment. Spins are opposed in half of the Fe–Fe pairs at 3.89 Å and in all at 5.29 Å. The spins form (1 1 −1) layers 1.2 to 3.6 Å apart, two up and two down. The moments within atomic spheres, whose radii are about 0.4 of each atom's shortest bond and so grow with it, are Fe ±3.57, O1 ±0.15, O2 ±0.15 μB.", "This is the lowest state found from ten collinear starts. On the structure relaxed from parallel spins, rougher runs with fewer k-points give the states these energies in meV per Fe, by the share of Fe–Fe pairs that are opposed: this order (half at 3.89 Å and none at 8.61 Å), −13.8; half at 3.89 Å and half at 8.61 Å, −13.7; half at 3.89 Å and all at 8.61 Å, −13.6; all at 3.89 Å and all at 8.61 Å, −6.6; parallel, 0. With the full k-points, and relaxed only where that promised a gain, this state lies 13.7 meV per Fe below parallel spins. Relaxing this order promised next to no gain, so its structure is the one to which the parallel start relaxed. The list leaves out further states, from −6.5 up.", "Band gap (PBE+D3): 1.36 eV. Whether it is direct is left open, since the calculated cell, of 72 atoms, is nearly 6 copies of a smaller one, whose bands it folds together. Spin–orbit coupling, which is left out, may narrow or close this gap. In our tests on 266 insulators with bismuth, pooled over methods from PBE and r²SCAN to hybrids and G₀W₀, it took 0.45 eV off the gap in the median, and up to 1.7."], "on_the_method": {"caveats": ["D3's coefficients for Fe and Mo aren't steady in this crystal. As its lengths go from 85% to 102%, their change moves D3's energy by 50 meV per atom, by the program s-dftd3. In our tests of HSE06+D3, crystals in which it moved by over 8 meV per atom typically came out 2% larger in volume than in r²SCAN+rVV10, and others 3% smaller. So this cell and its energy may be false.", "Whether it is direct is left open, since the calculated cell, of 72 atoms, is nearly 6 copies of a smaller one, whose bands it folds together. Spin–orbit coupling, which is left out, may narrow or close this gap. In our tests on 266 insulators with bismuth, pooled over methods from PBE and r²SCAN to hybrids and G₀W₀, it took 0.45 eV off the gap in the median, and up to 1.7.", "D3's coefficients change steeply with this crystal's size, which may have given it a false cell, energy, modulus or magnetic order."]}}, "run_times": {"this_calculation": ["The learned potential PET-OMat, first guess at the structure, which DFT may not use (36 atoms): 9 s on 4 vCPUs (Intel Xeon).", "PBE+D3 single point, 11 runs (spin-polarised): from 10 s (36 atoms, 24 k-points) to 2.0 min (72 atoms, 48 k-points) on 16 vCPUs, summing to 4.4 min.", "PBE+D3 single point, 5 runs (36 atoms, light settings): from 11 s (12 k-points) to 17 s (12 k-points, spin-polarised) on 4 vCPUs (AMD EPYC), summing to 73 s.", "PBE+D3 relaxation (36 atoms, 24 k-points, spin-polarised, 9 steps): 21 s on 16 vCPUs (AMD EPYC).", "PBE+D3 single point with band energies, 2 runs (72 atoms, 48 k-points, spin-polarised): 2.3 min (bands at 44 k-points) and 2.6 min (bands at 36 k-points) on 16 vCPUs (AMD EPYC).", "s-dftd3, D3 dispersion energies at several volumes (36 atoms): 1 s on 4 vCPUs (Intel Xeon).", "Together these used 2.7 vCPU-hours."]}}